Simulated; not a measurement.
{"formula": "Sr2Sn2AsP", "space_group": "P4mm", "property": "electron–phonon coupling and superconductivity", "method": {"name": "Harmonic phonons and their coupling to the electrons by linear response in PBEsol, with spin–orbit coupling, and then the isotropic Eliashberg equations, with an assumed μ* of 0.13, the conventional value (arXiv:cond-mat/9604124), which we take at the phonons' root mean square energy", "program": "dft", "known_error": "In our tests on 11 heavy superconductors it gave 0.4 to 3.4 times the measured transition temperatures, and typically 0.8 times."}, "notes": ["The mesh of phonons stands for a supercell 12 Å wide. The electrons' smearing of 0.4 eV, with which the phonons were calculated, can hide a weak charge-density wave. For the sums over the Fermi surface, the phonons and their coupling were interpolated onto a much denser mesh.", "Our own script gets the gap at 0 K, which is Δ and not 2Δ, from the isotropic transition by Mitrović's fit, the coherence length from that gap, and the penetration depth from λ and the plasma energy, as means over directions for a crystal without defects.", "It's in PBEsol since we don't run r²SCAN's linear response with spin–orbit coupling."], "caution": "Some of these results are doubtful; see the notes after them.", "values": {"electron_phonon_coupling_lambda": 0.48, "lambda_by_the_element_that_moves": {"Sr": 0.09, "Sn": 0.33, "As": 0.04, "P": 0.03}, "three_lowest_branches_share_of_lambda_percent": 42, "most_strongly_coupled_share_of_the_zone_that_gives_half_of_lambda_percent": 41, "superconducting_temperature_K": 0.56, "superconducting_temperature_at_other_mu_star_K": {"0.10": 0.99, "0.16": 0.28}, "superconducting_temperature_anisotropic_K": 0.76, "superconducting_temperature_by_mcmillans_formula_K": 0.64, "superconducting_temperature_by_allen_and_dynes_formula_K": 0.65, "superconducting_gap_meV": 0.086, "london_penetration_depth_nm": 60, "coherence_length_nm": 1300, "sommerfeld_coefficient_with_phonon_enhancement_mJ_per_K2_per_mol_of_formula_units": 5.9, "states_of_both_spins_at_fermi_level_per_eV_per_atom": 0.28, "plasma_energy_eV": 4.0, "root_mean_square_fermi_speed_1e6_m_per_s": 0.79, "coupling_weighted_logarithmic_mean_phonon_energy_meV": 8.8, "coupling_weighted_root_mean_square_phonon_energy_meV": 12, "lambda_times_mean_square_phonon_energy_meV2": 66, "phonon_energy_below_which_half_of_lambda_lies_meV": 8.5, "highest_phonon_energy_meV": 41}, "structure": {"cell": {"a": 4.392, "c": 9.026}, "sites": [["Sr", "1a", 0, 0, 0], ["Sr", "1b", 0.5, 0.5, 0.3376], ["Sn", "1a", 0, 0, 0.6244], ["Sn", "1b", 0.5, 0.5, 0.7243], ["As", "1a", 0, 0, 0.3429], ["P", "1b", 0.5, 0.5, 0.9972]], "relaxed_in": "r²SCAN+rVV10", "starting_structure": "a calculated one from the Open Quantum Materials Database"}, "ground_state": {"method": "r²SCAN+rVV10", "program": "dft", "energy_above_hull_meV_per_atom": 3, "magnetic_order": "none"}, "notes_on_the_results": {"notes": ["The values aren't for the structure given, but for the one to which it relaxes again in PBEsol without dispersion forces or spin–orbit coupling, where its volume is 2.0% smaller.", "The anisotropic transition temperature is from equations that let the gap vary over the Fermi surface, and follow the density of states away from the Fermi level. At a quarter of that temperature, the middle 90% of the states at the Fermi level have gaps of 0.061 to 0.139 meV, a spread of 75% of their mean. With a transition under 1 K, that spread is unsure, and isn't among the values.", "With an eighth of the points on the mesh for the Fermi surface, λ comes out 3% lower, and the transition within 0.1 K. The full mesh's density of states is within 3% of the converged one. The phonons' own mesh wasn't refined. At q = (0, 0, 0.5), q = (0.5, 0, 0.5) and q = (0.5, 0.5, 0.5) in the reciprocal axes of the cell that is given, where a distortion would double the primitive cell, the phonons are merely interpolated, so an instability there could be missed."]}, "run_times": {"this_property": ["PBEsol single point, 2 runs (6 atoms): 10 s (64 k-points) and 23 s (512 k-points) on 4 vCPUs (Intel Xeon).", "PBEsol relaxation (6 atoms, 216 k-points, 6 steps): 31 s on 4 vCPUs (Intel Xeon).", "PBEsol+SOC DFPT electron–phonon coupling with its ground state, Boltzmann resistivity and Eliashberg equations (6 atoms, 216 k-points, 8-point q-mesh, 4,096-point fine k- and q-mesh): 38 min on 60 vCPUs (Intel Xeon).", "Together these used 38 vCPU-hours."]}}